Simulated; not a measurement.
{"formula": "Y3Fe5O12", "space_group": "Ia-3d", "property": "the electronic and static permittivities, Born charges and optical vibrations at Γ", "method": {"name": "the dielectric response, starting from the crystal as relaxed in r²SCAN+D3", "program": "our DFT code", "run_in": "PBEsol+U", "as_run": ["Perturbation theory here doesn't take r²SCAN+D3 with spin, so the crystal was relaxed again in PBEsol+U, with a U of 3.5 eV on Fe. Its cell is then 0.3% larger, and its gap on the k-mesh is 1.60 eV."], "in_general": "Perturbation theory gives the electronic permittivity and Born charges, without dispersion corrections. Where it can't take the ground state's functional, the crystal is relaxed in another. Harmonic vibrations give the ions' part. Against measurements, r²SCAN's electronic permittivity was typically 5% off (HSE06's 2%), at worst 31% high or 66% low, and the top frequency 3%. Across 120 crystals, r²SCAN's static permittivity was typically 4% off below 20, and 21% above. Our DFT code gives the electrons' response and force constants. A repeat uses VASP. Our own scripts take slopes where VASP gives only forces or Berry phases, impose symmetry and sum rules, find the modes, and apply Gonze and Lee's formulas.", "caveats": ["In our tests on other crystals, without a U, PBEsol's electronic permittivity was typically 10% above measurement, and more at narrow gaps."]}, "notes": ["Our DFT code calculated the response to a field and the vibrations at Γ by perturbation theory in PBEsol+U, for the relaxed crystal, in its magnetic order."], "structure": {"cell": {"a": 12.323}, "sites": [["Y", "24c", 0.125, 0, 0.25], ["Fe", "16a", 0, 0, 0], ["Fe", "24d", 0.375, 0, 0.25], ["O", "96h", 0.0273, 0.0569, 0.6504]], "relaxed_in": "r²SCAN+D3", "starting_structure": "a measured one from the Crystallography Open Database"}, "values": {"electronic_permittivity": 5.88, "static_permittivity": 18.2, "refractive_index": 2.426, "birefringence": 0, "lowest_optical_vibration_at_Γ_in_cm⁻¹": 95, "highest_vibration_at_Γ_without_the_longitudinal_shift_in_cm⁻¹": 706, "highest_vibration_at_Γ_with_the_longitudinal_shift_in_cm⁻¹": 706}, "notes_on_the_results": {"notes": ["Perturbation theory here doesn't take r²SCAN+D3 with spin, so the crystal was relaxed again in PBEsol+U, with a U of 3.5 eV on Fe. Its cell is then 0.3% larger, and its gap on the k-mesh is 1.60 eV. In our tests on other crystals, without a U, PBEsol's electronic permittivity was typically 10% above measurement, and more at narrow gaps.", "Electronic permittivity ε∞, with the ions held: 5.88. Well below the gap and above the vibrations, the mean gives a refractive index of 2.426.", "Born charges in e, as means over directions: Y +3.93, Fe1 +4.13, Fe2 +2.83 (principal values +2.47, +2.47 and +3.54), O −2.38 (principal values −3.18, −2.05 and −1.90).", "Static permittivity, with the ions free and the cell held: 18.2. Of the 12.3 that the ions add to the mean, 3.07 comes from the vibration at 295 cm⁻¹ (kinetic energy 52% O, 30% Fe and 18% Y), 1.82 from that at 314 cm⁻¹ (74% O and 25% Fe) and 1.16 from that at 219 cm⁻¹ (36% Fe, 35% O and 28% Y). The lowest vibration that adds 0.1 or more is at 101 cm⁻¹ (70% Fe and 23% O), and adds 0.64. The polar vibrations' mean frequency, weighted by what each adds and taken over inverse squares, is 224 cm⁻¹.", "Optical vibrations at Γ, without the longitudinal shift, run from 95 to 706 cm⁻¹, and number 237. The lowest one's kinetic energy is 65% Y, 20% Fe and 14% O, and the highest one's 85% O and 14% Fe. With the field that a long polar wave brings, the polar vibrations reach 680 cm⁻¹ at most, so the highest frequency is still the 706 of one that isn't polar."]}, "run_times": {"this_calculation": ["Our DFT code, PBEsol+U single point, 2 runs (80 atoms, spin-polarised): 35 s (3×3×3 k-mesh) and 55 s (4×4×4 k-mesh) on 16 vCPUs (AMD EPYC).", "Our DFT code, PBEsol+U relaxation (80 atoms, 3×3×3 k-mesh, spin-polarised, 4 steps): 3.3 min on 16 vCPUs (Intel Xeon).", "Our DFT code, PBEsol+U single point with band energies, 3 runs (80 atoms, 4×4×4 k-mesh, spin-polarised): from 64 s (bands at 2 k-points) to 87 s (bands at 8 k-points) on 16 vCPUs (AMD EPYC), summing to 3.9 min.", "Our DFT code, PBEsol+U DFPT Γ-point phonons, permittivity and Born charges with their ground state (80 atoms, 3×3×3 k-mesh, 4×4×4 k-mesh for the field's response in a reduced basis, spin-polarised): 80 min on 32 vCPUs (Intel Xeon).", "Together these used 45 vCPU-hours."]}}